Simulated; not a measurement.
{"reaction": "PH2(nPr) → PH + C3H8", "what": "Reductive elimination of H–nPr from propylphosphine, in the gas", "ligands": {"nPr": "propyl"}, "about": "Each species is calculated as one uncharged molecule in vacuum, in its lowest form found, whatever its form in a real solid, liquid or vapour. Molecules are chosen to fill series, and some have never been made.", "series": ["Reductive elimination of H–nPr from MH2(nPr), in the gas", "Reductive elimination of H–X from PH2X, in the gas"], "method": {"program": "The DFT code, in Gaussian basis sets, with all electrons and scalar relativity (X2C).", "structures": "Shapes, conformers and spins were searched with the learned potential OrbMol-v2. The lowest few of each spin were then relaxed in PBE0-D3(BJ), which also gave the harmonic vibrations. That used x2c-TZVPPall on C and H, and the energies' basis on other atoms.", "energies": "Single points on those structures, each with a search for lower electronic states, in x2c-TZVPPall (quadruple zeta from K on) with added diffuse functions, and with no counterpoise correction. Open shells are unrestricted, and so is a singlet where that lowers it. Each species has the spin that is lowest in ωB97M-V, which is the main method. ωB97M(2) is a double hybrid.", "CCSD(T)": "On restricted Hartree–Fock orbitals, in x2c-TZVPPall, plus MP2's change on going to x2c-QZVPPall with added diffuse functions. Hf to Hg instead have cc-pwCVTZ-PP and cc-pwCVQZ-PP, with core potentials. The valence is correlated, with any shells just under it, and the rest is frozen. It isn't extrapolated to a complete basis.", "thermal_terms": "An ideal gas at 1 bar, of rigid rotors with PBE0-D3(BJ)'s unscaled harmonic vibrations. The entropy of modes under about 100 cm⁻¹ is damped by Grimme's formula. Only one conformer counts, so entropies and free energies of floppy molecules are rough. All the methods share these terms, and the spin–orbit shift.", "charges_and_bond_orders": "Intrinsic charges and spin populations come from the DFT code's own form of intrinsic atomic orbitals, and bond orders are Wiberg–Mayer indices in similar orbitals.", "spin_orbit_coupling": "Only degenerate radicals' first-order lowering is counted, from their PBE0 orbitals, or for a free atom from the DFT code's built-in PBE atom."}, "check_against_measurements": "This reaction counts as unchecked, as the check had too few cases like it. On 16 measured enthalpies of reductive elimination (of H2, CH4, SiH4 or a halogen, mostly from groups 13 and 14), ωB97M-V is off by a mean of 11 kJ/mol (3.7%), and passes the marks that were set beforehand.", "check_of_the_search": "Of 139 random reactions that were searched again, with 2.5 times the effort and other random starts, 0 of 263 species and 2 of 32 saddles came out over 4 kJ/mol lower. The largest fall in a barrier was 41 kJ/mol (13%). The reaction enthalpies moved by a mean of 0.1 kJ/mol (0.04%). That leaves out 1 whose repeat hadn't ended.", "products_less_reactants": {"enthalpy_at_298_K_kJ_per_mol": {"ωB97M-V": 201.1, "PBE0-D3(BJ)": 193.6, "r²SCAN-D4": 186.1, "ωB97M(2)": 195.1, "CCSD(T)": 186.1}, "agreement": "The 5 values agree on its sign. They span 15 kJ/mol, or 7% of ωB97M-V's.", "its_parts_kJ_per_mol": {"ωB97M-V electronic energy": 204.5, "spin–orbit shift": 0.0, "PBE0-D3(BJ) zero-point energy": -7.8, "heating to 298 K": 4.3}, "PBE0-D3(BJ)_entropy_at_298_K_J_per_mol_K": 145, "ωB97M-V_Gibbs_energy_at_1_bar_kJ_per_mol": {"298 K": 158, "500 K": 128, "700 K": 99}, "D3(BJ)_dispersion's_part_of_PBE0's_value_kJ_per_mol": 8.0}, "barrier": {"path": "One step, in the reactant's spin, in which a hydrogen moves from the centre to the ligand, which leaves. No other mechanism was searched, and one may be faster. No saddle in the product's spin was searched, nor the crossing to it, so the real rate may be higher or lower by powers of ten.", "no_result": "The learned potential OrbMol-v2 found a saddle point, but neither PBE0-D3(BJ) nor ωB97M-V gave one from it that joins these reactants and products. That doesn't show that there is none."}, "species": [{"species": "PH2(nPr)", "name": "propylphosphine", "formula": "C3H9P", "spin": "singlet", "starts_relaxed": {"by the learned potential": 32, "by DFT, until clearly higher": 3}, "in_PBE0-D3(BJ)": {"bonds_to_the_centre": [{"ligand": "H", "count": 2, "distances_Å": {"P–H": 1.422}, "bond_order": 0.98, "relaxed_force_constant_N_per_m": 326, "ligand's_intrinsic_charge_e": -0.02}, {"ligand": "nPr", "count": 1, "distances_Å": {"P–C": 1.851}, "bond_order": 1.0, "relaxed_force_constant_N_per_m": 275, "ligand's_intrinsic_charge_e": -0.14}], "angles_degrees": {"C–P–H": [97], "H–P–H": [93]}, "centre's_charge_e": {"intrinsic": 0.17, "Bader": 1.48}, "dipole_moment_D": 1.4, "highest_filled_level_eV": -7.09, "orbital_gap_eV": 6.84, "zero_point_energy_kJ_per_mol": 293.5, "entropy_at_298_K_J_per_mol_K": 320, "strongest_harmonic_infrared_bands_[cm⁻¹,km/mol]": [[1095, 25], [1125, 17], [2386, 117], [3045, 59], [3118, 75]], "atoms_Å": "P 0.000 0.000 0.000; H -1.373 -0.340 -0.140; H -0.239 1.375 -0.271; C -0.984 0.956 4.012; C -1.097 0.916 2.497; C 0.024 0.124 1.846; H -1.014 -0.051 4.436; H -0.043 1.417 4.325; H -1.799 1.529 4.459; H -2.058 0.480 2.207; H -1.096 1.934 2.097; H 0.998 0.549 2.113; H 0.037 -0.903 2.224"}}, {"species": "PH", "name": "phosphorus monohydride", "formula": "HP", "spin": "triplet", "⟨S²⟩_in_ωB97M-V": 2.004, "spins_tried": ["singlet", "triplet"], "starts_relaxed": {"by the learned potential": 18, "by DFT, until clearly higher": 2}, "in_PBE0-D3(BJ)": {"bonds_to_the_centre": [{"ligand": "H", "count": 1, "distances_Å": {"P–H": 1.427}, "bond_order": 1.0, "relaxed_force_constant_N_per_m": 323, "ligand's_intrinsic_charge_e": 0.02}], "centre's_charge_e": {"intrinsic": -0.02, "Bader": 0.52}, "centre's_intrinsic_spin_population": 2.04, "dipole_moment_D": 0.44, "highest_filled_level_eV": -7.4, "orbital_gap_eV": 4.52, "zero_point_energy_kJ_per_mol": 14.2, "entropy_at_298_K_J_per_mol_K": 196, "strongest_harmonic_infrared_bands_[cm⁻¹,km/mol]": [[2372, 63]], "atoms_Å": "P 0.000 0.000 0.000; H -0.622 0.498 1.184"}}, {"species": "C3H8", "name": "propane", "formula": "C3H8", "smiles": "CCC", "spin": "singlet"}], "run_times": ["search over shapes, conformers and spins, with the learned potential OrbMol-v2, 3 runs (2 to 13 atoms): 17 to 26 s each on 4 vCPUs (AMD EPYC).", "PBE0-D3(BJ) relaxations and vibrations, in the DFT code, 3 runs (2 to 13 atoms): 7 to 75 s each on 4 vCPUs (AMD EPYC).", "single points in four functionals, with PBE0's charges and bond orders, in the DFT code, 3 runs (2 to 13 atoms): 8 to 78 s each on 4 vCPUs (AMD EPYC).", "CCSD(T) in a triple-zeta basis, and MP2 in a quadruple-zeta one, in the DFT code (13 atoms): 32 s on 16 vCPUs (AMD EPYC).", "CCSD(T) in a triple-zeta basis, and MP2 in a quadruple-zeta one, in the DFT code (2 atoms): 4 s on 4 vCPUs (AMD EPYC).", "CCSD(T) in a triple-zeta basis, and MP2 in a quadruple-zeta one, in the DFT code (11 atoms): 12 s on 8 vCPUs (AMD EPYC).", "search for the saddle point, with the learned potential OrbMol-v2 (13 atoms): 185 s on 4 vCPUs (AMD EPYC).", "PBE0-D3(BJ) saddle search and vibrations, in the DFT code (13 atoms): 559 s on 4 vCPUs (AMD EPYC).", "ωB97M-V saddle search, relaxations and vibrations, in the DFT code (13 atoms): 233 s on 8 vCPUs (AMD EPYC)."]}